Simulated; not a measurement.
{"formula": "ZnGeO3", "space_group": "R-3", "property": "quasiparticle band gap", "method": {"name": "G₀W₀ from r²SCAN with the DFT code's correction for the incomplete basis and the self-energy's off-diagonal terms, without phonons or spin–orbit coupling, but for the values that name the coupling", "program": "The DFT code, with the basis correction and the off-diagonal terms from", "known_error": "In our tests on 8 compounds of Zn, G₀W₀ from r²SCAN with the basis correction and the self-energy's diagonal alone missed 4 measured band gaps by 0.3 eV on average (by 11% in the median) and by 0.6 at worst, and was too wide in 3 and too narrow in 1. It lay from 0.13 eV below to 1.20 eV above the 4 measured optical gaps, which excitons can lower, and differed from them by 18% in the median. Spin–orbit coupling was included in those tests. This record also has the off-diagonal terms, which usually narrow the gaps of Zn's oxides. With them and with spin–orbit coupling, in 3 compounds of Zn, G₀W₀ from r²SCAN missed 3 measured band gaps by 0.2 eV on average (by 9% in the median) and by 0.3 at worst, and was too wide in 2 and too narrow in 1."}, "notes": ["For the gap with spin–orbit coupling, each band edge is moved as the coupling moves it in r²SCAN.", "Excitons absorb light below this gap: by some tens of meV in a covalent semiconductor, by up to several tenths of an eV in an oxide, and by 1 to 4 eV where molecular ions or separate groups, such as NO₂⁻ or VO₄³⁻, hold them.", "Coordinates of k are in the reciprocal axes of the conventional cell."], "caution": "The crystal's structure or ground state is in some doubt; see the notes after the results.", "structure": {"cell": {"a": 4.966, "c": 13.852}, "sites": [["Zn", "6c", 0, 0, 0.1326], ["Ge", "6c", 0, 0, 0.3437], ["O", "18f", 0.015, 0.3765, 0.9237]], "relaxed_in": "r²SCAN", "starting_structure": "a calculated one from the Materials Project"}, "values": {"band_gap_eV": 5.11, "gap_type": "indirect", "valence_top_at": "near k = (0.31, −0.11, 0.22)", "conduction_bottom_at": "Γ", "least_direct_gap_eV": 5.33, "least_direct_gap_at": "Γ", "numerical_error_eV": 0.25, "quasiparticle_weight_at_valence_top": 0.79, "quasiparticle_weight_at_conduction_bottom": 0.84, "gap_between_the_same_states_in_r²SCAN_eV": 3.2, "gap_between_the_same_states_with_bare_exchange_eV": 13.5, "band_gap_with_spin_orbit_eV": 5.11, "least_direct_gap_with_spin_orbit_eV": 5.32}, "ground_state": {"method": "r²SCAN", "program": "dft", "energy_above_hull_meV_per_atom": 16, "band_gap_eV": 3.19, "magnetic_order": "none"}, "notes_on_the_results": {"notes": ["On 64 k-points, with the screening and the empty bands cut off at 100 eV, G₀W₀'s gap is an unconverged 4.78 eV between the two states that form the edges with the basis correction, but before the bands mix. Extrapolating the mesh, from 27 and 64 points, changes that by −0.01 eV. The DFT code's own correction for the incomplete basis, taken from two further runs on that finer mesh, one without it and one with it and with the program's own choice of bands and screening cutoff, changes it by +0.42 eV. The self-energy's off-diagonal terms, which let the bands mix, are from one more run on that mesh, and change the gap by −0.08 eV. An edge lies between the mesh's points, where the correction is interpolated. The numerical error is about ±0.25 eV, mostly from the basis. The basis's share of that error isn't measured for this crystal, but is taken as 40% of the correction, and at least 0.25 eV. That of the mixing isn't estimated, and is left out.", "Where r²SCAN mixes Zn's filled 3d levels into the valence top, the off-diagonal terms can undo part of that and raise the top, though no second code has checked by how much.", "The weights Z, the gaps between the same states and any remark on the bands' order are for the states before they mix.", "The compact d levels of Zn converge very slowly with the basis in GW, so where they form a band edge, the gap rests on the DFT code's correction for that basis, and may be off by a few tenths of an eV. Its accuracy isn't established for Zn, where the error may be larger.", "Spin–orbit coupling changes r²SCAN's gap by under 0.02 eV.", "The quasiparticle equation is linearised, but for the off-diagonal terms' effect, which is the difference between its roots with and without them. The weights Z are from the runs without the basis correction.", "The DFT code gives the quasiparticle levels and their correction for the basis, and our own scripts extrapolate them in k-points and interpolate them onto a denser mesh of k-points.", "The remaining notes are on the crystal's structure and ground state.", "Learned potentials relaxed some other structures of this formula and put them higher, and DFT didn't calculate them, so one may still be lower."]}, "run_times": {"this_property": ["G₀W₀@r²SCAN quasiparticle energies with their ground state, 2 runs (10 atoms, 268 bands, 100 eV screening cutoff): 8 s (3×3×3 k-mesh) and 17 s (4×4×4 k-mesh) on 4 vCPUs (AMD EPYC).", "r²SCAN single point with band energies, 2 runs (10 atoms, 98 k-points): 5 s (bands at 15 k-points) and 5 s (bands at 2 k-points) on 4 vCPUs (AMD EPYC).", "G₀W₀@r²SCAN quasiparticle energies without the basis correction, with their ground state (10 atoms, 4×4×4 k-mesh, 268 bands, 100 eV screening cutoff): 62 s on 4 vCPUs (Intel Xeon).", "G₀W₀@r²SCAN quasiparticle energies with the basis correction, with their ground state (10 atoms, 4×4×4 k-mesh, 197 bands, 101 eV screening cutoff): 75 s on 4 vCPUs (Intel Xeon).", "G₀W₀@r²SCAN quasiparticle energies with the basis correction and off-diagonal terms, with their ground state (10 atoms, 4×4×4 k-mesh, 197 bands, 101 eV screening cutoff): 57 s on 4 vCPUs (Intel Xeon).", "r²SCAN+SOC single point with band energies (10 atoms, 98 k-points, with a search for the band edges over many further k-points): 9 s on 16 vCPUs (AMD EPYC).", "Together these used 18 vCPU-minutes."]}}